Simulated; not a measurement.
{"formula": "TiS2", "space_group": "P-3m1", "property": "band gap", "method": {"name": "HSE06, without phonons or spin–orbit coupling, but for the values that name the coupling", "program": "dft"}, "structure": {"cell": {"a": 3.411, "c": 5.74}, "sites": [["Ti", "1a", 0, 0, 0], ["S", "2d", "1/3", "2/3", 0.2448]], "relaxed_in": "r²SCAN+rVV10", "starting_structure": "a measured one from the Crystallography Open Database"}, "values": {"band_gap_eV": 0.62, "gap_type": "indirect", "valence_top_at": "Γ", "conduction_bottom_at": "L", "least_direct_gap_eV": 1.16, "least_direct_gap_at": "Γ", "band_gap_with_spin_orbit_eV": 0.59}, "measured": ["The measured band gap is 0.3 ± 0.1 eV, an indirect gap, at an unstated temperature, by angle-resolved photoemission, on a nearly stoichiometric sample, taken here to be of the form with space group P-3m1 (Barry et al., Journal of Physics C: Solid State Physics, 1983).", "Another published value of the band gap is 0.58 eV, an indirect gap, from Γ to L, at 10 K, by angle-resolved photoemission, on a single crystal, taken here to be of the form with space group P-3m1 (Cui et al., arXiv:1008.1146, 2010).", "A measured gap includes the effects of vibrations and of spin–orbit coupling, which usually narrow it, and an optical one is lower again by the exciton's binding. Where the gap is indirect, a value that isn't said to be direct or indirect may be the lowest direct gap.", "Measured: band gap 0.2 eV (approximate, degenerate semiconductor).", "Measured: band gap 0.3 eV (CdI2 type, single crystal)."], "ground_state": {"method": "r²SCAN+rVV10", "program": "dft", "energy_above_hull_meV_per_atom": 0, "band_gap_eV": 0.13, "magnetic_order": "none"}, "notes_on_the_results": {"notes": ["The gap with spin–orbit coupling is HSE06's, less the 0.03 eV that the coupling takes from the gap in r²SCAN on this structure."], "on_the_method": {"known_error": "In our tests on 27 semiconductors to which it gave under 1 eV, HSE06 missed the measured gap by 0.2 eV on average."}}, "run_times": {"this_property": ["HSE06 single point with band energies (3 atoms, 288 k-points, bands at 3 k-points): 26 s on 16 vCPUs (AMD EPYC).", "HSE06 single point (3 atoms, 288 k-points): 30 s on 16 vCPUs (Intel Xeon).", "r²SCAN single point, 2 runs (3 atoms): 3 s (196 k-points) and 8 s (847 k-points) on 4 vCPUs.", "r²SCAN single point with band energies, 3 runs (3 atoms, 450 k-points): from 4 s (bands at 20 k-points) to 6 s (bands at 232 k-points) on 4 vCPUs, summing to 14 s.", "r²SCAN+SOC single point with band energies (3 atoms, 288 k-points, with a search for the band edges): 26 s on 4 vCPUs (Intel Xeon).", "Together these used 18 vCPU-minutes.", "Of these, the runs added for a study of the band edges with spin–orbit coupling used 3.4 vCPU-minutes."]}}